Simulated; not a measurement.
{"formula": "TiTa2Nb5", "space_group": "I4/mmm", "property": "orbital make-up of the electronic states", "method": {"name": "r²SCAN, with Löwdin's projections of the states", "program": "our DFT code", "known_error": "In our tests on 61 crystals, our DFT code and VASP agreed within 0.05 eV on a centre and 1 point on a share nine times in ten, but another choice of orbitals often changes a share by 10 to 60% of itself, and typically moves a centre by 0.1 eV, or by 0.3 for an early metal's d and 0.7 for a metal's p."}, "notes": ["Our DFT code projects the states on free atoms' orbitals, made orthogonal by Löwdin's method, and our own script averages over energy, so counts and shares are approximate.", "A shell's centre is the mean energy of the middle 80% of its filled states, over all its element's atoms, and its marks are the means around their 10% and 90% points. Its count includes its share of the bonds, so a formally empty shell has one too.", "Energies are from the Fermi level, and states are counted down to −17 eV. A shell may have gaps between its marks, so its centre is a mean and needn't be a level. Weight in a distant band can pull a mark far out, and the centre too.", "Densities of states are of both spins, and are converged to about 5%, except beside narrow peaks and in dips. Those at the Fermi level are averaged over about 0.1 eV, so beside a steep edge they take in its tail.", "The rest of the states lies in shells that aren't named, such as most elements' outer s, or in no orbital, as between the atoms. Most metals' empty p shells aren't projected on, so their neighbours' counts and shares take in part of that weight.", "These states are calculated without spin–orbit coupling, which would split Ta 5d."], "caution": "The crystal's structure or ground state is in some doubt; see the notes after the results.", "structure": {"cell": {"a": 4.666, "c": 13.186}, "sites": [["Ti", "2a", 0, 0, 0], ["Ta", "4e", 0, 0, 0.2476], ["Nb", "2b", 0, 0, 0.5], ["Nb", "8g", 0, 0.5, 0.1254]], "relaxed_in": "r²SCAN", "starting_structure": "a calculated one from the Alexandria database"}, "values": {"filled_shells": {"Ti 3d": {"electrons_per_atom": 2.8, "centre_eV": -1.2, "lower_mark_eV": -2.9, "upper_mark_eV": -0.2}, "Ta 5d": {"electrons_per_atom": 4.0, "centre_eV": -1.71, "lower_mark_eV": -3.4, "upper_mark_eV": -0.3}, "Nb 4d": {"electrons_per_atom": 4.3, "centre_eV": -1.64, "lower_mark_eV": -3.3, "upper_mark_eV": -0.3}}, "states_at_the_fermi_level_per_eV_per_atom": 1.54, "mean_states_per_eV_per_atom_in_ranges_from_the_fermi_level": {"−1.5 to 0 eV": 1.52, "−0.3 to 0 eV": 1.67, "0 to 0.3 eV": 1.32, "0 to 1.5 eV": 0.72}, "shares_at_the_fermi_level_percent": {"Nb 4d": 52, "Ta 5d": 20, "Ti 3d": 14, "the rest": 15}, "states_at_the_fermi_level_per_eV_per_atom_of_its_element": {"Ti 3d": 1.74, "Ta 5d": 1.2, "Nb 4d": 1.27}}, "ground_state": {"method": "r²SCAN", "program": "our DFT code", "energy_above_hull_meV_per_atom": 30, "magnetic_order": "ferromagnetic"}, "notes_on_the_results": {"notes": ["Within 1.5 eV of the Fermi level the density of states, per eV and atom and averaged over about 0.1 eV, is highest (1.78) at −1.40 eV. It stays above half of that from −1.73 to +0.47 eV, which reaches beyond those 1.5 eV. Within 1.5 eV of the Fermi level it is lowest (0.39) at +1.35 eV.", "The remaining notes are on the crystal's structure and ground state.", "DFT often gives a metal weak moments that the real one lacks, so this one's may not be real."]}, "run_times": {"this_property": ["Our DFT code, r²SCAN single point with density of states (8 atoms, 8×8×8 k-mesh, 15×15×15 k-mesh for the density of states, spin-polarised): 36 s on 16 vCPUs (AMD EPYC)."]}}